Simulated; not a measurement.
{"material": "amorphous Al₅₇B₂₂Ge₁₆Ti₅ oxide", "nominal_atomic_percent": {"Al": 21.88, "B": 8.45, "Ge": 6.14, "O": 61.61, "Ti": 1.92}, "how_its_cells_were_made": "The learned potential PET-MAD-S 1.6 cooled 6 melts of about 99 atoms (starting temperature 3400 to 3800 K) at 93 to 100 K/ps, with its pressure corrected to DFT's, to 45% of their starting temperature, and then to 300 K in a few ps. VASP, in r²SCAN+rVV10 without spin, then relaxed each glass's atoms and volume at 0 K. Springs kept the hot anions from pairing. So fast a quench leaves more disorder than a real glass has, and the composition may really crystallise or unmix.", "caution": "Some of these results are doubtful; see the notes after them.", "cells": 6, "density": {"method": "The volume that VASP's r²SCAN+rVV10 gave after the learned potential's quench.", "known_error": "It was 4% from the measured density (root mean square) in 45 oxide glasses and dense films.", "g_per_cm3": 3.21}, "thermal_conductivity": {"method": "Calculated by the harmonic theory of Allen and Feldman, in r²SCAN+rVV10 without spin, by our plane-wave PAW DFT code. That relaxed each cell's atoms again at its volume, to 0.003 eV/Å, and found its force constants by perturbation theory, at 500 eV and Γ. They were interpolated to 4×4×4 wavevectors, with the long-ranged forces of the Born charges. A mode's diffusivity sums its couplings to the others by the heat flux, and we gave that sum's delta function a Gaussian's standard deviation of 1.5 to 1.6 meV, which is four spacings of the lower half of the modes. The modes have Bose–Einstein statistics, and the structure is frozen at every temperature. Anharmonicity, the long free paths of sound waves, any electrons' heat and a film's interfaces are left out.", "known_error": "It usually reads low, and it failed its check on films. For about 55 bulk oxide glasses at room temperature, it gave a median 0.8 of the measured value, and 0.65 to 1.1 for eight in ten. About a quarter of those were measured as diffusivities, which we multiplied by our own heat capacities. For 19 oxide and nitride films the median was 0.8 too, but that range was 0.5 to 1.6, and it predicted the changes between one laboratory's films no better than assuming none. In–Zn and In–Ga–Zn oxides read 0.45 to 0.75, and no oxide of Hf or Zr could be checked. Other temperatures are nearly unchecked, and the cold values can be much lower still, as Si₃N₄'s was at 100 K.", "numerical_tests": "In tests on three to fourteen oxide cells each, other k-points, a higher cutoff or HSE06 moved the value at 300 K by under 2%. Twice the atoms moved Al₂O₃'s by 2%, and SiO₂'s by −1 ± 8%. VASP's force constants, with our own sum, agreed within 3% in two cells.", "at_300_k_w_per_m_k": 1.01, "its_standard_error_over_the_cells": 0.02, "by_cell_at_300_k_w_per_m_k": {"1": 0.964, "2": 0.992, "3": 1.03, "4": 0.984, "5": 1.04, "6": 1.07}, "thermal_diffusivity_at_300_k_mm2_per_s": 0.445, "by_temperature_w_per_m_k": {"100 K": 0.45, "150 K": 0.661, "200 K": 0.817, "250 K": 0.93, "300 K": 1.01, "400 K": 1.12, "500 K": 1.18, "600 K": 1.22}}, "minimum_thermal_conductivity": {"method": "Cahill and Pohl's formula, for comparison, with the speeds of sound from Voigt's averages of VASP's r²SCAN+rVV10 elastic constants. For those a learned potential proposed how the ions follow a strain.", "known_error": "For about 75 oxides and nitrides, the value at 300 K was a median 1.0 times the measured one, and 0.7 to 1.6 for eight in ten. Such cells' Young's moduli average about a fifth under the measured ones, so the speeds are probably a tenth low.", "longitudinal_and_transverse_speeds_km_per_s": [6.7, 3.75], "at_300_k_w_per_m_k": 1.3, "at_high_temperature_w_per_m_k": 1.6}, "thermodynamics": {"method": "Our harmonic sums over the same r²SCAN+rVV10 modes of our DFT code, at constant volume.", "known_error": "They weren't checked against measurements. They leave out anharmonicity, expansion, the glass transition and the configurational entropy.", "heat_capacity_j_per_g_k": {"100 K": 0.232, "150 K": 0.384, "200 K": 0.515, "250 K": 0.623, "300 K": 0.711, "400 K": 0.836, "500 K": 0.917, "600 K": 0.97}, "vibrational_entropy_at_300_k_j_per_k_and_mole_of_atoms": 14.0, "zero_point_energy_mev_per_atom": 96.4}, "vibrations": {"method": "Our sums over the same harmonic r²SCAN+rVV10 modes and Allen–Feldman diffusivities of our DFT code, with the cells pooled. A participation ratio is 1 where all atoms share a mode's energy equally.", "known_error": "They weren't checked against measurements. In four cells of various glasses, VASP's wavenumbers agreed within about 5 cm⁻¹ (root mean square). So small a cell describes the lowest band poorly, and overstates a localised mode's participation ratio.", "columns": ["per cent of the modes", "their mean diffusivity in mm²/s", "per cent of the conductivity at 300 K", "their mean participation ratio at Γ", "per cent of the infrared intensity at Γ, by the Born charges of every cell"], "by_wavenumber_per_cm": {"0 to 100": [3.9, 0.939, 13.0, 0.29, 0.3], "100 to 200": [12.2, 0.596, 24.9, 0.4, 1.4], "200 to 300": [14.2, 0.501, 22.6, 0.45, 4.3], "300 to 400": [13.0, 0.423, 15.7, 0.44, 7.2], "400 to 500": [10.6, 0.364, 9.5, 0.39, 9.8], "500 to 600": [10.1, 0.299, 6.3, 0.37, 11.4], "600 to 700": [9.6, 0.225, 3.7, 0.3, 12.9], "700 to 800": [7.9, 0.218, 2.3, 0.25, 14.1], "800 to 900": [6.9, 0.199, 1.4, 0.17, 9.1], "900 to 1000": [3.8, 0.116, 0.4, 0.09, 4.8], "1000 to 1100": [2.7, 0.063, 0.1, 0.06, 3.9], "1100 to 1200": [0.7, 0.077, 0.0, 0.04, 3.1], "1200 to 1300": [1.5, 0.09, 0.0, 0.04, 4.9], "1300 to 1400": [1.1, 0.06, 0.0, 0.03, 4.7], "1400 to 1500": [1.2, 0.116, 0.0, 0.03, 5.3], "1500 to 1600": [0.6, 0.068, 0.0, 0.03, 2.4], "2000 to 2100": [0.1, 0.016, 0.0, 0.02, 0.3]}}, "dielectric_response": {"method": "Perturbation theory in r²SCAN+rVV10 by our DFT code, on a shifted 2×2×2 mesh, with the ions' part from the harmonic modes at Γ. One soft mode can dominate that part in a cell, so these are medians over every cell.", "known_error": "These weren't themselves checked against measurements. In 356 oxide cells both constants were a median 2% above those of a method in VASP, whose static constant erred by about 25% against measured oxides. That one was 1.6 to 1.8 times too high for five of nine films with much La or Zr, and only 0.4 to 0.6 of the four highest measured constants, those of Nb₂O₅, SrTa₂O₆, LaLuO₃ and a bismuth borate.", "electronic_dielectric_constant": 2.83, "static_dielectric_constant": 8.03, "mean_born_charges_e": {"Al": 2.85, "B": 2.27, "Ge": 3.36, "O": -1.78, "Ti": 4.0}}, "notes_on_the_results": {"caution": ["In these cells, as last relaxed in r²SCAN+rVV10 by our DFT code, boron has only two neighbours within 2 Å at 1 of 50 sites. The learned potential's fast quench often leaves such atoms, which a real glass needn't have. In r²SCAN+rVV10, cells with them typically have a harmonic mode at 1,800 to 2,100 cm⁻¹, which cells without them lack."]}, "run_times": ["r²SCAN+rVV10 relaxation, perturbation theory with a field and Allen–Feldman sums in our DFT code, 6 runs (99 atoms): 321 to 391 s each on 16 vCPUs (AMD EPYC)."]}